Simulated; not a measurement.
{"formula": "LiVO2(IO3)2", "space_group": "P2_1/c", "property": "band gap under pressure", "method": {"name": "r²SCAN, from cells of slightly less and more volume with the shape and atoms relaxed, at 0 K", "program": "dft", "known_error": "In our tests of r²SCAN on nine mostly stiff crystals without moments, the gap's dE/d ln V was on average 1.0 eV from the measured one and its dE/dP 7 meV per GPa, though a soft crystal's error per GPa can be many times that."}, "notes": ["The slopes leave out spin–orbit coupling, which can change them.", "The remaining notes are on the crystal's structure and ground state.", "In a chromate or an alkali metal's vanadate, the gap in r²SCAN can be too wide, as four were by 15 to 23% in our tests."], "structure": {"cell": {"a": 10.007, "b": 5.183, "c": 13.721, "beta": 118.45}, "sites": [["Li", "4e", 0.2388, 0.2345, 0.4349], ["V", "4e", 0.2684, 0.7224, 0.0498], ["I", "4e", 0.0735, 0.1852, 0.1681], ["I", "4e", 0.4174, 0.7033, 0.329], ["O", "4e", 0.0793, 0.0687, 0.2932], ["O", "4e", 0.1167, 0.5545, 0.4341], ["O", "4e", 0.1533, 0.0172, 0.529], ["O", "4e", 0.1877, 0.5744, 0.6567], ["O", "4e", 0.3079, 0.0769, 0.8249], ["O", "4e", 0.3613, 0.6208, 0.9855], ["O", "4e", 0.3921, 0.0941, 0.0779], ["O", "4e", 0.4258, 0.6329, 0.1983]], "relaxed_in": "r²SCAN", "starting_structure": "a measured one from the Crystallography Open Database"}, "values": {"gap_slope_with_pressure_meV_per_GPa": -61.9, "gap_slope_with_log_volume_eV": 2.57, "least_direct_gap_slope_with_log_volume_eV": 2.5, "hydrostatic_bulk_modulus_GPa": 41.5}, "ground_state": {"method": "r²SCAN", "program": "dft", "energy_above_hull_meV_per_atom": 0, "band_gap_eV": 3.05, "band_gap_with_spin_orbit_eV": 3.04, "magnetic_order": "none"}, "notes_on_the_results": {"notes": ["With 2% less and more volume (steps of 0.02 in ln V), and the shape and atoms relaxed, the pressure changes by +0.89 and −0.77 GPa, which is a bulk modulus of 41.5 GPa. Each 1% of volume changes a by 0.38%, b by 0.48% and c by 0.30%, and the angles too.", "The r²SCAN gap changes by −54 meV when squeezed and by +49 meV when stretched, so dE/d ln V is 2.57 eV and dE/dP is −61.9 meV per GPa.", "The least direct gap changes by −53 meV when squeezed and by +47 meV when stretched, so its dE/d ln V is 2.50 eV and its dE/dP is −60.4 meV per GPa."]}, "run_times": {"this_property": ["r²SCAN relaxation in a fixed cell, 7 runs (48 atoms, 60 k-points): from 72 s (6 steps) to 3.2 min (8 steps) on 16 vCPUs (Intel Xeon), summing to 15 min.", "r²SCAN single point with band energies, 3 runs (48 atoms, 18 k-points, bands at 37 k-points): 24 to 32 s each on 16 vCPUs (Intel Xeon), summing to 83 s.", "Together these used 4.2 vCPU-hours."]}}